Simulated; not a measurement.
{"formula": "Cs3RbAu2H6", "space_group": "P-3m1", "property": "refractive index and optical absorption", "method": {"name": "r²SCAN+rVV10 by independent particles, moved to HSE06's gap, without excitons, local fields, phonons or spin–orbit coupling", "program": "dft", "known_error": "In our tests on 54 crystals with direct gaps over 1.2 eV, it missed the refractive index measured below the gap by 3% on average, while Abbe numbers were about a quarter too high, and absorption near the edge was often only half the measured."}, "notes": ["If p, d or f levels of Au form a band edge, spin–orbit coupling mixes them, which can brighten a weak or forbidden transition, though not one that parity forbids, and can shrink the spread between polarisations.", "The onsets share the error of HSE06's gap. In our tests on 150 semiconductors to which it gave 1 to 4 eV, HSE06 missed the measured gap by 0.3 eV on average, and was up to about 1 eV too narrow in ionic ones.", "Coordinates of k are in the reciprocal axes of the conventional cell.", "The remaining notes are on the crystal's structure and ground state.", "The gap in r²SCAN+rVV10 is typically 20 to 30% too narrow, by our tests."], "structure": {"cell": {"a": 6.746, "c": 7.392}, "sites": [["Cs", "1a", 0, 0, 0], ["Cs", "2d", "1/3", "2/3", 0.259], ["Rb", "1b", 0, 0, 0.5], ["Au", "2d", "1/3", "2/3", 0.7376], ["H", "6i", 0.1868, 0.8132, 0.7358]], "relaxed_in": "r²SCAN+rVV10", "starting_structure": "a calculated one from the Alexandria database"}, "values": {"refractive_index_at_long_wavelengths": 1.91, "electronic_permittivity": 3.63, "refractive_index_at_589_nm": 2.0, "refractive_index_at_589_nm_by_polarisation": {"across c": 2.04, "along c": 1.91}, "birefringence_at_long_wavelengths": 0.099, "birefringence_at_589_nm": 0.127, "abbe_number": 12, "onset_of_direct_absorption_at_1_per_μm_eV": 3.28, "onset_above_band_gap_eV": 0.46, "onset_of_direct_absorption_at_10_per_μm_eV": 3.44, "direct_absorption_at_589_nm_per_μm": 0, "efficiency_of_an_ideal_solar_cell_0.5_μm_thick_by_direct_absorption_percent": 2.0}, "ground_state": {"method": "r²SCAN+rVV10", "program": "dft", "energy_above_hull_meV_per_atom": 49, "magnetic_order": "none"}, "notes_on_the_results": {"notes": ["Every transition is moved up by 0.67 eV, which makes the least direct gap 3.26 eV, as in HSE06. The band gap in HSE06 is 2.82 eV, and without phonons nothing is absorbed between the two.", "The transition across r²SCAN+rVV10's least direct gap, at a point near k = (0.04, 0, 0.31), is forbidden or nearly so: its Kane energy 2|p|²/m is under 0.01 eV. The first transition at that point whose mean Kane energy is 1 eV or more lies 1.21 eV higher.", "Some polarisation reaches 1 per μm at 3.28 eV, and at 3.43 eV all of them do, a spread of 0.15 eV. By axis, it is first reached at 3.28 eV across c and 3.43 eV along c.", "Up to 10 eV, the mean ε₂, smoothed by 0.1 eV, has peaks of 2.3 at 3.8 eV, 5.6 at 5.7 eV and 2.3 at 8.5 eV.", "Sunlight (AM1.5G) offers 2.9 mA/cm² above the band gap of 2.82 eV, of which a film 500 nm thick on a mirror, with no reflection at its front, absorbs 0.9 by direct transitions. With only the radiative loss of a perfect absorber with that gap, a film's efficiency would be 2.0%. With so indirect a gap a real film also absorbs with a phonon's help, as silicon does, and could be far more efficient."]}, "run_times": {"this_property": ["HSE06 single point with band energies (12 atoms, 36 k-points, bands at 6 k-points): 25 s on 16 vCPUs (Intel Xeon).", "r²SCAN+rVV10 single point with independent-particle optics (12 atoms, 72 k-points, 94 bands, k·p interpolation between the k-points): 59 s on 4 vCPUs (Intel Xeon).", "r²SCAN+rVV10 single point with independent-particle optics (12 atoms, 72 k-points, 1 k-point for the optics, 25 empty bands): 35 s on 4 vCPUs (Intel Xeon).", "Together these used 13 vCPU-minutes."]}}